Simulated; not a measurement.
{"formula": "ScMgNi2", "space_group": "P4/mmm", "property": "relaxed structure and formation energy", "method": {"name": "r²SCAN", "program": "dft", "known_error": "On alloys and other crystals with few anions or none in our tests, it missed measured formation enthalpies by 0.05 eV per atom and volumes by 1.5% on average. Its competing phases and elements may have used any of our builds. Put on one zero, their energies agreed within 0.13 meV per atom in nine of ten, but about one magnetic run in fifty ended in another state."}, "notes": ["A learned potential took the relaxation's first steps, and DFT finished it. No distortion of lower symmetry was looked for, except any that an order of spins or orbitals brings, so the crystal may be unstable against one.", "The hull is built from a list of measured and predicted phases of these elements, in the same method. Most of those were relaxed by a learned potential and then loosely by DFT, which in a few left the potential's cell as it was.", "In our tests the cohesive energies of 22 transition metals missed by 0.4 eV per atom on average, and a compound carries its elements' errors in proportion.", "The states at the Fermi level are averaged over about 0.1 eV.", "The formation energy is relative to hcp Sc (ferromagnetic in r²SCAN, unlike the real metal; the moments lower that metal by about 40 meV per Sc atom), hcp Mg and ferromagnetic fcc Ni."], "structure": {"cell": {"a": 3.117, "c": 6.065}, "sites": [["Sc", "1a", 0, 0, 0], ["Mg", "1b", 0, 0, 0.5], ["Ni", "2h", 0.5, 0.5, 0.2506]], "relaxed_in": "r²SCAN", "before_relaxation": {"source": "a calculated one from the Alexandria database", "space_group": "P4/mmm", "cell": {"a": 3.126, "c": 6.189}, "sites": [["Sc", "1a", 0, 0, 0], ["Mg", "1b", 0, 0, 0.5], ["Ni", "2h", 0.5, 0.5, 0.248]]}}, "values": {"formation_energy_eV_per_atom": -0.292, "energy_above_hull_meV_per_atom": 74, "cohesive_energy_eV_per_atom": 4.05, "band_gap_eV": 0.0, "states_at_fermi_level_per_eV_per_atom": 0.57, "unenhanced_sommerfeld_coefficient_mJ_per_K2_per_mol_of_atoms": 1.35, "density_g_per_cm3": 5.26, "volume_Å3_per_atom": 14.73, "magnetic_order": "none", "dimensions_of_bonding": 3, "is_polar": false, "nearest_neighbours_Å": {"Mg–Ni": 2.67, "Sc–Ni": 2.68}, "neighbours": {"Sc": "8 Ni at 2.68 Å, 2 Mg at 3.03 Å and 4 Sc at 3.12 Å", "Mg": "8 Ni at 2.67 Å, 2 Sc at 3.03 Å and 4 Mg at 3.12 Å", "Ni": "4 Mg at 2.67 Å, 4 Sc at 2.68 Å and 6 Ni (1 at 3.03, 1 at 3.04 and 4 at 3.12 Å)"}, "lowest_mixture_of_other_formulas": [{"formula": "ScNi2", "space_group": "Fd-3m", "share_of_atoms": 0.75, "formation_energy_eV_per_atom": -0.488, "structure_is_from": "the Materials Project"}, {"formula": "Mg", "share_of_atoms": 0.25}], "energy_above_that_mixture_meV_per_atom": 74}, "notes_on_the_results": {"notes": ["Another structure of this formula, one built by analogy in space group Fm-3m, lies 9 meV per atom below the crystal. That structure has a formation energy of −0.300 eV per atom and 14.7 Å³ per atom, and is listed with 4 atoms in its primitive cell. On its own mesh of k-points, that structure's gap is zero in r²SCAN.", "No lower state came from starting with parallel or opposed spins."]}, "run_times": {"relaxation_and_ground_state": ["The learned potential PET-OMat, first guess at the structure, which DFT may not use (4 atoms): 11 s on 4 vCPUs (AMD EPYC).", "r²SCAN single point, 10 runs: from 6 s (4 atoms, 150 k-points, spin-polarised) to 12 s (8 atoms, 256 k-points, spin-polarised, light settings) on 4 vCPUs, summing to 90 s.", "r²SCAN relaxation (4 atoms, 600 k-points, 5 steps): 7 s on 4 vCPUs (AMD EPYC).", "r²SCAN relaxation (4 atoms, 3,584 k-points, 6 steps): 10 s on 16 vCPUs (Intel Xeon).", "r²SCAN single point with band energies (4 atoms, 810 k-points, bands at 325 k-points): 8 s on 4 vCPUs (AMD EPYC).", "Together these used 10 vCPU-minutes."]}}